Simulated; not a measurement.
{"formula": "NdS2", "space_group": "P4/nmm", "property": "band gap", "method": {"name": "HSE06, without phonons or spin–orbit coupling", "program": "our DFT code", "known_error": "In our tests HSE06 closed several narrow gaps, of up to 0.3 eV, and an optical one of 0.75 eV. A zero can also be false where the real crystal has a lower symmetry."}, "notes": ["The calculation keeps the crystal's symmetry, so it could miss a gap that needs orbitals or charges to order, or atoms to pair.", "The remaining notes are on the crystal's structure and ground state.", "A real form can lie above another if it is made at high pressure or temperature. DFT can also misrank two forms, as r²SCAN puts rutile above anatase, and hcp Co above bcc.", "Nd is calculated as trivalent, with its 4f electrons held in the core, so their moment and levels are left out. Its PAW file is pslibrary's, regenerated with an added f projector that was set by agreement with VASP."], "caution": "The crystal's structure or ground state is in some doubt; see the notes after the results.", "structure": {"origin_choice": 2, "cell": {"a": 3.981, "c": 8.199}, "sites": [["Nd", "2c", 0.25, 0.25, 0.2739], ["S", "2a", 0.75, 0.25, 0], ["S", "2c", 0.25, 0.25, 0.6334]], "relaxed_in": "r²SCAN", "starting_structure": "a calculated one from the Materials Project"}, "values": {"band_gap_eV": 0.0}, "ground_state": {"method": "r²SCAN", "program": "our DFT code", "energy_above_hull_meV_per_atom": 94, "band_gap_eV": 0.0, "magnetic_order_without_4f_moments": "none"}, "notes_on_the_results": {"notes": ["The remaining notes are on the crystal's structure and ground state.", "The crystal lies 94 meV per atom above another structure of this formula, one from the Materials Project in space group P2_1/c."]}, "run_times": {"this_property": ["Our DFT code, HSE06 single point with band energies (6 atoms, 128 k-points, bands at 4 k-points): 60 s on 16 vCPUs (AMD EPYC)."]}}